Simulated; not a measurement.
{"formula": "AgSbF6", "space_group": "Ia-3", "property": "effective masses", "method": {"name": "r²SCAN without spin–orbit coupling or phonons, as the bare bands' conductivity masses, averaged over each edge's carriers at 300 K", "program": "The DFT code and BoltzTraP2 26.3.1", "known_error": "We have no test on bands as narrow as its holes', whose masses depend strongly on the functional, and whose real carriers often hop as small polarons, while in our tests the electrons' masses of 12 semiconductors were 8% off HSE06's."}, "notes": ["The distance to the next band is the least at one k-point, among the states within 0.1 eV of the edge.", "Spin–orbit coupling on its heavy atoms can change the masses markedly.", "Spin–orbit coupling splits a degenerate valence top, and in our tests on nine cubic crystals made the holes' density-of-states mass 1.8 times lighter.", "The remaining notes are on the crystal's structure and ground state.", "r²SCAN puts Cu's and Ag's filled d levels too high, so such a compound's gap is typically 1 to 2 eV too narrow, and can close.", "With spin–orbit coupling a gap in r²SCAN is usually too narrow, so it needn't be nearer the real one than the gap without."], "caution": "The crystal's structure or ground state is in some doubt; see the notes after the results.", "values": {"electron_mass_mₑ": 0.56, "electron_density_of_states_mass_mₑ": 0.55, "effective_density_of_conduction_states_at_300_K_per_cm3": 1e+19, "conduction_bottom_at": "Γ", "distance_to_the_next_conduction_band_eV": 2.12, "hole_mass_mₑ": 11, "hole_density_of_states_mass_mₑ": 21, "effective_density_of_valence_states_at_300_K_per_cm3": 2.5e+21, "valence_top_at": "Γ", "distance_to_the_next_valence_band_eV": 0.0}, "structure": {"cell": {"a": 9.72}, "sites": [["Ag", "8a", 0, 0, 0], ["Sb", "8b", 0.25, 0.25, 0.25], ["F", "48e", 0.1039, 0.1361, 0.3118]], "relaxed_in": "r²SCAN", "starting_structure": "a measured one from the Crystallography Open Database"}, "ground_state": {"method": "r²SCAN", "program": "dft", "energy_above_hull_meV_per_atom": 0, "magnetic_order": "none"}, "notes_on_the_results": {"notes": ["Three bands meet at the valence top.", "The remaining notes are on the crystal's structure and ground state.", "Learned potentials relaxed some other structures of this formula and put them higher, and DFT didn't calculate them, so one may still be lower.", "The ground state's band edges weren't searched for again with spin–orbit coupling, so its gap with that may be too wide."]}, "run_times": {"this_property": ["r²SCAN single point with band energies (32 atoms, 3×3×3 k-mesh, bands at 11 k-points): 24 s on 4 vCPUs (AMD EPYC).", "r²SCAN single point with band energies, 4 runs (32 atoms, 3×3×3 k-mesh): from 14 s (bands at 51 k-points) to 68 s (bands at 320 k-points) on 16 vCPUs (AMD EPYC), summing to 2.3 min.", "BoltzTraP2, band interpolation and Boltzmann transport (32 atoms, 9 bands, 109 irreducible k-points): 3 s on 4 vCPUs (AMD EPYC).", "Together these used 39 vCPU-minutes."]}}